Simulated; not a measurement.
{"formula": "Sr2La2CoW2O12", "space_group": "R-3m", "property": "orbital make-up of the electronic states", "method": {"name": "r²SCAN+U (U = 2.3 eV on Co and 3 eV on W), with Löwdin's projections of the states", "program": "our DFT code", "known_error": "In our tests on eleven compounds of Cr to Ni, VASP's U, which acts on other orbitals than our DFT code's, gave the d states 1 to 9 points more of the valence edge, in one made the lowest empty state another band's, and moved the d states' centre up by up to 0.4 eV and the anion's p down by up to 0.6 in the five where those were compared, while another choice of orbitals often changes a share by 10 to 60% of itself."}, "notes": ["Our DFT code projects the states on free atoms' orbitals, made orthogonal by Löwdin's method, and our own script averages over energy, so counts and shares are approximate.", "A shell's centre is the mean energy of the middle 80% of its filled states, over all its element's atoms, and its marks are the means around their 10% and 90% points. Its count includes its share of the bonds, so a formally empty shell has one too.", "What a shell has below the lowest energy that is counted, as in the 2s bands of N, O and F, is left out, so its count can be short.", "Energies are from the valence-band top, and states are counted down to −12 eV. A shell may have gaps between its marks, so its centre is a mean and needn't be a level. Weight in a distant band can pull a mark far out, and the centre too.", "The U lowers the filled states of the shell that it acts on and raises the empty ones, so these figures depend on its size.", "The shares of the highest filled and the lowest empty state are means over any states that are degenerate with them. Those within 0.3 eV can differ, since a flatter band nearby can outweigh that state.", "The rest of the states lies in shells that aren't named, such as most elements' outer s, or in no orbital, as between the atoms. Most metals' empty p shells aren't projected on, so their neighbours' counts and shares take in part of that weight.", "The empty d shell of Sr is projected on for the shares, and not for the counts.", "The d shells of Sr and La are wide enough to take in part of the neighbours' states, so their weight in the filled states can be too high.", "The f shell of La is empty in the free atom, so its count is mixed in from other states, and its weight in the filled states depends much on the projection.", "r²SCAN puts the empty f levels of La too low, so their share of the lowest empty states can be too high.", "These states are calculated without spin–orbit coupling, which would split W 5d.", "The remaining notes are on the crystal's structure and ground state.", "In our tests on oxides, the gap in r²SCAN with a U missed measured ones by 0.5 eV on average, and was about as often too wide as too narrow.", "r²SCAN+U can choose the wrong magnetic order, or give one to a crystal that really has none."], "caution": "The crystal's structure or ground state is in some doubt; see the notes after the results.", "values": {"filled_shells": {"La 5d": {"electrons_per_atom": 1.1, "centre_eV": -3.9, "lower_mark_eV": -6.0, "upper_mark_eV": -1.9}, "La 4f": {"electrons_per_atom": 0.2, "centre_eV": -2.77, "lower_mark_eV": -5.3, "upper_mark_eV": -1.5}, "Co 3d": {"electrons_per_atom": 7.1, "centre_eV": -2.6, "lower_mark_eV": -5.7, "upper_mark_eV": -0.3}, "W 5d": {"electrons_per_atom": 3.0, "centre_eV": -5.56, "lower_mark_eV": -6.3, "upper_mark_eV": -4.0}, "O 2p": {"electrons_per_atom": 5.0, "centre_eV": -3.52, "lower_mark_eV": -5.9, "upper_mark_eV": -1.7}}, "shares_within_0.3_eV_of_the_valence_band_top_percent": {"Co 3d": 71, "O 2p": 26, "La 5d": 1, "W 5d": 1, "the rest": 1}, "shares_within_0.3_eV_of_the_conduction_band_bottom_percent": {"W 5d": 55, "O 2p": 18, "La 5d": 8, "Co 3d": 6, "La 4f": 5, "Sr 4d": 3, "the rest": 5}, "shares_of_the_highest_filled_state_percent": {"Co 3d": 69, "O 2p": 29, "La 5d": 1, "the rest": 1}, "shares_of_the_lowest_empty_state_percent": {"W 5d": 44, "Co 3d": 26, "O 2p": 15, "Sr 4d": 4, "La 5d": 3, "La 4f": 2, "the rest": 6}, "other_spins_edge_below_the_valence_band_top_eV": 0.35, "other_spins_edge_above_the_conduction_band_bottom_eV": 0.18, "top_and_bottom_have_opposite_spins": false}, "structure": {"cell": {"a": 5.587, "c": 26.792}, "sites": [["Sr", "6c", 0, 0, 0.1356], ["La", "6c", 0, 0, 0.2923], ["Co", "3a", 0, 0, 0], ["W", "6c", 0, 0, 0.4222], ["O", "18h", 0.1558, 0.8442, 0.6261], ["O", "18h", 0.165, 0.835, 0.212]], "relaxed_in": "r²SCAN+U (U = 2.3 eV on Co and 3 eV on W)", "starting_structure": "a calculated one from the Open Quantum Materials Database"}, "ground_state": {"method": "r²SCAN+U", "program": "our DFT code", "energy_above_hull_meV_per_atom": 37, "magnetic_order": "ferromagnetic", "kind_of_order_is_decided_in_this_method": false}, "notes_on_the_results": {"notes": ["The remaining notes are on the crystal's structure and ground state.", "The magnetic order is undecided, since the lowest states are too close to rank with confidence.", "The electrons with a U may settle in several states, and this is the lowest that a search found in this cell."]}, "run_times": {"this_property": ["Our DFT code, r²SCAN+U single point with density of states, 2 runs (19 atoms, 6×6×6 k-mesh, 12×12×12 k-mesh for the density of states, spin-polarised): 59 to 66 s each on 16 vCPUs (AMD EPYC).", "Of these, the runs added for the analysis of the shells (methods run: r²SCAN+U) used 16 vCPU-minutes.", "Of these, the runs added for the analysis of the band edges (methods run: r²SCAN+U) used 18 vCPU-minutes.", "A calculation may also rest on runs that weren't added for it."]}}